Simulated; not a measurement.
{"formula": "Cu9S8", "space_group": "Fm-3m", "property": "orbital make-up of the electronic states", "method": {"name": "r²SCAN, with Löwdin's projections of the states", "program": "our DFT code", "known_error": "In our tests on 61 crystals, our DFT code and VASP agreed within 0.05 eV on a centre and 1 point on a share nine times in ten, but another choice of orbitals often changes a share by 10 to 60% of itself, and typically moves a centre by 0.1 eV, or by 0.3 for an early metal's d and 0.7 for a metal's p."}, "notes": ["Our DFT code projects the states on free atoms' orbitals, made orthogonal by Löwdin's method, and our own script averages over energy, so counts and shares are approximate.", "A shell's centre is the mean energy of the middle 80% of its filled states, over all its element's atoms, and its marks are the means around their 10% and 90% points. Its count includes its share of the bonds, so a formally empty shell has one too.", "Energies are from the Fermi level, and states are counted down to −12 eV, or −17 for S 3p. A shell may have gaps between its marks, so its centre is a mean and needn't be a level. Weight in a distant band can pull a mark far out, and the centre too.", "Densities of states are of both spins, and are converged to about 5%, except beside narrow peaks and in dips. Those at the Fermi level are averaged over about 0.1 eV, so beside a steep edge they take in its tail.", "The rest of the states lies in shells that aren't named, such as most elements' outer s, or in no orbital, as between the atoms. Most metals' empty p shells aren't projected on, so their neighbours' counts and shares take in part of that weight."], "caution": "The crystal's structure or ground state is in some doubt; see the notes after the results.", "values": {"filled_shells": {"Cu 3d": {"electrons_per_atom": 9.6, "centre_eV": -2.75, "lower_mark_eV": -4.6, "upper_mark_eV": -1.2}, "S 3p": {"electrons_per_atom": 4.8, "centre_eV": -3.77, "lower_mark_eV": -5.9, "upper_mark_eV": -0.4}}, "states_at_the_fermi_level_per_eV_per_atom": 0.97, "mean_states_per_eV_per_atom_in_ranges_from_the_fermi_level": {"−1.5 to 0 eV": 0.78, "−0.3 to 0 eV": 1.12, "0 to 0.3 eV": 0.75, "0 to 1.5 eV": 0.28}, "shares_at_the_fermi_level_percent": {"S 3p": 56, "Cu 3d": 40, "the rest": 4}, "states_at_the_fermi_level_per_eV_per_atom_of_its_element": {"Cu 3d": 0.74, "S 3p": 1.16}}, "structure": {"cell": {"a": 10.4}, "sites": [["Cu", "4a", 0, 0, 0], ["Cu", "32f", 0.3711, 0.3711, 0.3711], ["S", "8c", 0.25, 0.25, 0.25], ["S", "24e", 0.2441, 0, 0]], "relaxed_in": "r²SCAN", "starting_structure": "a calculated one from the Open Quantum Materials Database"}, "ground_state": {"method": "r²SCAN", "program": "our DFT code", "energy_above_hull_meV_per_atom": 61, "magnetic_order": "none"}, "notes_on_the_results": {"notes": ["Within 1.5 eV of the Fermi level the density of states, per eV and atom and averaged over about 0.1 eV, is highest (1.17) at −0.15 eV. It stays above half of that from −1.23 to +0.23 eV. Within 1.5 eV of the Fermi level it is lowest (0.000) at the upper end of that range.", "The remaining notes are on the crystal's structure and ground state.", "Another structure of this formula, one built by analogy with a form of Cu₉Se₈, in space group R3m, lies 47 meV per atom below the crystal."]}, "run_times": {"this_property": ["Our DFT code, r²SCAN single point with density of states (17 atoms, 6×6×6 k-mesh, 11×11×11 k-mesh for the density of states): 19 s on 16 vCPUs (Intel Xeon)."]}}